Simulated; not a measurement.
{"formula": "CsY(SeO4)2", "space_group": "P-3", "property": "orbital make-up of the electronic states", "method": {"name": "r²SCAN, with Löwdin's projections of the states", "program": "our DFT code", "known_error": "In our tests on 61 crystals, our DFT code and VASP agreed within 0.05 eV on a centre and 1 point on a share nine times in ten, but another choice of orbitals often changes a share by 10 to 60% of itself, and typically moves a centre by 0.1 eV, or by 0.3 for an early metal's d and 0.7 for a metal's p."}, "notes": ["Our DFT code projects the states on free atoms' orbitals, made orthogonal by Löwdin's method, and our own script averages over energy, so counts and shares are approximate.", "A shell's centre is the mean energy of the middle 80% of its filled states, over all its element's atoms, and its marks are the means around their 10% and 90% points. Its count includes its share of the bonds, so a formally empty shell has one too.", "What a shell has below the lowest energy that is counted, as in the 2s bands of N, O and F, is left out, so its count can be short.", "Energies are from the valence-band top, and states are counted down to −12 eV, or −17 for Cs 5p. A shell may have gaps between its marks, so its centre is a mean and needn't be a level. Weight in a distant band can pull a mark far out, and the centre too.", "The shares of the highest filled and the lowest empty state are means over any states that are degenerate with them. Those within 0.3 eV can differ, since a flatter band nearby can outweigh that state.", "The empty d shell of Cs isn't projected on, so the other atoms' shares take in part of that weight.", "The d shell of Y is wide enough to take in part of the neighbours' states, so its weight in the filled states can be too high.", "These states are calculated without spin–orbit coupling, which would split Cs 5p and Se 4p.", "The remaining notes are on the crystal's structure and ground state.", "The gap in r²SCAN is typically 20 to 30% too narrow, by our tests."], "caution": "Some of these results are doubtful; see the notes after them.", "structure": {"cell": {"a": 5.448, "c": 8.954}, "sites": [["Cs", "1a", 0, 0, 0], ["Y", "1b", 0, 0, 0.5], ["Se", "2d", "1/3", "2/3", 0.283], ["O", "2d", "1/3", "2/3", 0.1026], ["O", "6g", 0.0812, 0.3593, 0.3474]], "relaxed_in": "r²SCAN", "starting_structure": "a calculated one from the Alexandria database"}, "values": {"filled_shells": {"Cs 5p": {"electrons_per_atom": 6.0, "centre_eV": -5.12, "lower_mark_eV": -5.4, "upper_mark_eV": -4.5}, "Y 4d": {"electrons_per_atom": 1.1, "centre_eV": -3.02, "lower_mark_eV": -7.1, "upper_mark_eV": -0.8}, "Se 4p": {"electrons_per_atom": 1.4, "centre_eV": -5.0, "lower_mark_eV": -5.6, "upper_mark_eV": -3.3}, "O 2p": {"electrons_per_atom": 4.9, "centre_eV": -1.81, "lower_mark_eV": -5.5, "upper_mark_eV": -0.2}}, "shares_within_0.3_eV_of_the_valence_band_top_percent": {"O 2p": 98, "Y 4d": 1, "the rest": 2}, "shares_within_0.3_eV_of_the_conduction_band_bottom_percent": {"O 2p": 28, "Y 4d": 1, "Se 4p": 1, "the rest": 70}, "shares_of_the_highest_filled_state_percent": {"O 2p": 98, "the rest": 2}, "shares_of_the_lowest_empty_state_percent": {"O 2p": 25, "Y 4d": 1, "Se 4p": 1, "the rest": 74}}, "ground_state": {"method": "r²SCAN", "program": "our DFT code", "energy_above_hull_meV_per_atom": 0, "magnetic_order": "none"}, "notes_on_the_results": {"notes": ["The highest energy at which Cs 5p holds most of the states is −5.02 eV, with no empty range between that and the next filled states.", "The rest of the states lies in shells that aren't named, such as most elements' outer s, or in no orbital, as between the atoms. At the conduction-band bottom it is so large that the named shells are a poor description. Most metals' empty p shells aren't projected on, so their neighbours' counts and shares take in part of that weight."]}, "run_times": {"this_property": ["Our DFT code, r²SCAN single point with density of states (12 atoms, 108 k-points, 1,008-point k-mesh for the density of states): 21 s on 16 vCPUs (Intel Xeon)."]}}